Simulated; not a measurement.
{"formula": "Hg2CdZnS4", "space_group": "I-42m", "property": "electronic permittivity and Born charges", "method": {"name": "HSE06 perturbation theory, with the ions held, on the structure from r²SCAN", "program": "dft", "known_error": "In our tests of HSE06 on 19 crystals without moments, the electronic permittivity was typically 2% from the measured one, and at worst 35% too low."}, "notes": ["The indices and the reflectance, at normal incidence, hold well below the gap and above the vibrations, and the polarisability is by Clausius and Mossotti's relation. A single permittivity is a mean over directions, and the single index and the reflectance follow from the mean electronic permittivity. The principal indices are listed lowest first, and the birefringence is their spread.", "Tensors have x along a and y in the plane of a and b, and a Born tensor is that of the atom at its site's listed position, with a row for each direction of the field.", "The structure's stability wasn't tested in HSE06.", "The values leave out spin–orbit coupling."], "caution": "Some of these results are doubtful; see the notes after them.", "structure": {"cell": {"a": 5.783, "c": 11.514}, "sites": [["Hg", "4d", 0, 0.5, 0.25], ["Cd", "2a", 0, 0, 0], ["Zn", "2b", 0, 0, 0.5], ["S", "8i", 0.2349, 0.2349, 0.3835]], "relaxed_in": "r²SCAN", "starting_structure": "a calculated one from the Alexandria database"}, "values": {"electronic_permittivity": 6.36, "refractive_index": 2.52, "principal_refractive_indices": [2.51, 2.528, 2.528], "birefringence": 0.018, "reflectance_below_the_gap": 0.187, "electronic_polarisability_Å3_per_formula_unit": 29.5, "electronic_permittivity_tensor": [[6.39, 0, 0], [0, 6.39, 0], [0, 0, 6.3]], "born_charges_e": [{"site": "Hg", "mean": 2.64, "tensor": [[2.69, -0.07, 0], [0.07, 2.69, 0], [0, 0, 2.55]]}, {"site": "Cd", "mean": 2.28, "tensor": [[2.29, 0, 0], [0, 2.29, 0], [0, 0, 2.24]]}, {"site": "Zn", "mean": 2.14, "tensor": [[2.08, 0, 0], [0, 2.08, 0], [0, 0, 2.27]]}, {"site": "S", "mean": -2.43, "tensor": [[-2.44, 0.13, 0.11], [0.13, -2.44, 0.11], [0.06, 0.06, -2.4]]}]}, "ground_state": {"method": "r²SCAN", "program": "dft", "energy_above_hull_meV_per_atom": 24, "magnetic_order": "none"}, "notes_on_the_results": {"notes": ["Where the gap without exact exchange is narrow or closed, as it is here, HSE06's electronic permittivity can be far off.", "The remaining notes are on the crystal's structure and ground state.", "Without spin–orbit coupling, a narrow gap in r²SCAN of a compound of Sb, Te, Hg or Tl can be too wide as well as too narrow."]}, "run_times": {"this_property": ["HSE06 single point (8 atoms, 75 k-points): 22 s on 16 vCPUs (AMD EPYC).", "HSE06 DFPT permittivity and Born charges with their ground state (8 atoms, 75 k-points, 672-point non-uniform k-mesh for the field's response in a reduced basis, 2×2×2 k-mesh for the exact exchange in that response): 50 min on 32 vCPUs (Intel Xeon).", "Together these used 27 vCPU-hours."]}}